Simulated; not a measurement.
{"series": "Ir(CH2CHCHCH2)(Cp)* + O* → Ir(cyclo[CCHCHCHCH])(CH2CHCHCH2)* + OH* (Cp is cyclopentadienyl, C5H5) on Ir(111)", "what_changes": "the layer that covers the face", "about": "These values are gathered from the members' own records, and the series may have further members that aren't given here. A pair of members is compared in the methods that have both. The methods disagree on it if two put it in opposite orders, each by more than any stated margin, and it's otherwise too close to tell if one is within that margin. Signs are counted likewise. A percentage is null where the mean size is within the margin. Agreement between methods doesn't show that they're right.", "quantities": [{"quantity": "the top above the reactants, in eV", "methods_and_checks": ["Plane-wave PAW DFT. rev-vdW-DF2 made the structures and vibrations, from starts that learned potentials proposed, and r²SCAN+rVV10, optB88-vdW and RPBE are single points on those structures. optB88-vdW is close kin to rev-vdW-DF2, so their agreement shows little. RPBE has no dispersion, so it binds large fragments too weakly, to the slab and to each other. A star marks what is adsorbed. Energies are electronic, with no zero-point energy unless they say so. PET-MAD ran with D3 dispersion. A covered cell keeps its whole layer, and no barrier to getting through that is counted. Against 15 barriers of small molecules on Ru, Rh, Ir and NiAl, derived from measurements (three are those of functionals that match molecular beams, one of them RPBE), the mean absolute error was 0.41 eV (46% of the mean size) in rev-vdW-DF2, 0.50 (55%) in r²SCAN+rVV10, 0.35 (39%) in optB88-vdW and 0.16 (18%) in RPBE. On average rev-vdW-DF2 put the 7 from the gas 0.56 eV (77%) too low, the 5 splittings on the surface 0.29 eV (31%) too low and the 3 recombinations 0.28 eV (22%) too high. In rev-vdW-DF2, 29 differences between them of over 0.2 eV (0.87 on average) were 58% off, and 86% had the right sign. So rev-vdW-DF2 missed our pass mark (0.2 eV and 25%, with differences under 50% off and 85% right in sign). RPBE met it. Trends between faces are barely tested. No measured case had a halogen, a precursor or a large ligand, or was on Mo or a silicide. That check is of clean faces. Among spectators only two values were checked, water's binding among O on Ru and CO's barrier to burning among O on Rh (with 0.44 of a layer, against the measured 0.5), and the mean absolute error was 0.18 eV (20% of the mean size) in rev-vdW-DF2, 0.33 (37%) in r²SCAN+rVV10, 0.18 (21%) in optB88-vdW and 0.27 (30%) in RPBE. These are too few for a pass."], "members": [{"member": "none", "rev-vdW-DF2": 0.75, "r²SCAN+rVV10": 0.87, "optB88-vdW": 0.76, "RPBE": 0.71}, {"member": "O*, 12 in the cell, or 7.4 a nm²", "rev-vdW-DF2": 0.73, "r²SCAN+rVV10": 0.87, "optB88-vdW": 0.74, "RPBE": 0.68}], "agreement": {"margin": 0.05, "all methods but RPBE": {"on_each_member's_sign": {"agree": 2, "disagree": 0}, "on_each_pair's_order": {"agree": 0, "disagree": 0, "too_close_to_tell": 1}}, "all methods": {"on_each_member's_sign": {"agree": 2, "disagree": 0}, "on_each_pair's_order": {"agree": 0, "disagree": 0, "too_close_to_tell": 1}}, "r²SCAN+rVV10 against rev-vdW-DF2": {"on_each_member's_sign": {"agree": 2, "disagree": 0}, "on_each_pair's_order": {"agree": 0, "disagree": 0, "too_close_to_tell": 1}, "mean_difference": 0.13, "mean_absolute_difference_as_percent_of_the_mean_size": 17.6, "mean_absolute_difference_in_changes_between_members_as_percent_of_their_mean_size": null}, "optB88-vdW against rev-vdW-DF2": {"on_each_member's_sign": {"agree": 2, "disagree": 0}, "on_each_pair's_order": {"agree": 0, "disagree": 0, "too_close_to_tell": 1}, "mean_difference": 0.01, "mean_absolute_difference_as_percent_of_the_mean_size": 1.4, "mean_absolute_difference_in_changes_between_members_as_percent_of_their_mean_size": null}, "RPBE against rev-vdW-DF2": {"on_each_member's_sign": {"agree": 2, "disagree": 0}, "on_each_pair's_order": {"agree": 0, "disagree": 0, "too_close_to_tell": 1}, "mean_difference": -0.045, "mean_absolute_difference_as_percent_of_the_mean_size": 6.1, "mean_absolute_difference_in_changes_between_members_as_percent_of_their_mean_size": null}}}]}